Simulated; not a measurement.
{"formula": "C12H11NO6", "space_group": "P-1", "property": "spin–orbit splittings at the band edges", "method": {"name": "r²SCAN with spin–orbit coupling", "program": "dft", "known_error": "In our tests on 11 semiconductors with no atom heavier than tellurium, r²SCAN's split-off energies were typically 5% under the measured ones (in Carrier and Wei, arXiv:cond-mat/0403409), while its gaps are usually too narrow, and its spin splittings have had only one test against measurement (Sakano et al., arXiv:1205.3005)."}, "notes": ["The bands, and so the gap, were made self-consistent with spin–orbit coupling, with no atom moved.", "The crystal has an inversion, which with time reversal keeps every level twofold, so no band's spins are split.", "The remaining notes are on the crystal's structure and ground state.", "In a crystal of molecules, the gap in r²SCAN+rVV10 was typically 35 to 45% narrower than by G₀W₀ in our tests."], "structure": {"cell": {"a": 7.671, "b": 7.648, "c": 10.717, "alpha": 88.02, "beta": 85.86, "gamma": 63.14}, "sites": [["C", "2i", 0.0454, 0.2109, 0.0076], ["C", "2i", 0.0533, 0.1559, 0.8826], ["C", "2i", 0.0967, 0.7374, 0.1936], ["C", "2i", 0.1029, 0.2131, 0.2994], ["C", "2i", 0.1191, 0.6218, 0.9457], ["C", "2i", 0.1527, 0.7502, 0.5497], ["C", "2i", 0.2135, 0.0887, 0.0772], ["C", "2i", 0.2432, 0.0824, 0.1998], ["C", "2i", 0.2555, 0.5716, 0.1447], ["C", "2i", 0.2691, 0.5117, 0.022], ["C", "2i", 0.3784, 0.2114, 0.5856], ["C", "2i", 0.4332, 0.9302, 0.2407], ["H", "2i", 0.0925, 0.6726, 0.4976], ["H", "2i", 0.0911, 0.7795, 0.2894], ["H", "2i", 0.1291, 0.5709, 0.8511], ["H", "2i", 0.1796, 0.027, 0.8461], ["H", "2i", 0.1761, 0.8577, 0.4914], ["H", "2i", 0.2765, 0.1476, 0.5882], ["H", "2i", 0.2896, 0.6472, 0.588], ["H", "2i", 0.3359, 0.9803, 0.0207], ["H", "2i", 0.3156, 0.3446, 0.641], ["H", "2i", 0.3925, 0.3794, 0.9875], ["H", "2i", 0.4143, 0.2394, 0.4895], ["O", "2i", 0.0157, 0.8596, 0.6518], ["O", "2i", 0.1019, 0.3631, 0.3331], ["O", "2i", 0.4135, 0.5288, 0.326], ["O", "2i", 0.4347, 0.1821, 0.8291], ["O", "2i", 0.4405, 0.9295, 0.365], ["O", "2i", 0.4708, 0.7109, 0.8065], ["N", "2i", 0.41, 0.4551, 0.2267]], "relaxed_in": "r²SCAN+rVV10", "starting_structure": "a measured one from the Crystallography Open Database"}, "values": {"r²SCAN_gap_without_the_coupling_eV": 2.44, "r²SCAN_gap_with_the_coupling_eV": 2.44, "valence_top_at": "Γ", "conduction_bottom_at": "Γ", "valence_spin_splitting_meV": 0, "valence_spin_splitting_coefficient_α_eV_Å": 0, "conduction_spin_splitting_meV": 0, "conduction_spin_splitting_coefficient_α_eV_Å": 0}, "ground_state": {"method": "r²SCAN+rVV10", "program": "dft", "energy_above_hull_meV_per_atom": 356, "magnetic_order": "none"}, "notes_on_the_results": {"notes": ["Without the coupling, neither edge is a threefold level that lies clear of the other bands, so no split-off energy is given."]}, "run_times": {"this_property": ["r²SCAN single point, 2 runs (60 atoms): 9 s (18 k-points) and 21 s (75 k-points) on 16 vCPUs (Intel Xeon).", "r²SCAN single point with band energies, 2 runs (60 atoms, 18 k-points): 9 s (bands at 15 k-points) and 22 s (bands at 87 k-points) on 16 vCPUs (Intel Xeon).", "r²SCAN+SOC single point with band energies (60 atoms, 18 k-points, with a search for the band edges over many further k-points): 44 s on 16 vCPUs (Intel Xeon).", "Together these used 28 vCPU-minutes."]}}